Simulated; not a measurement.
{"formula": "LaPd4Te2", "space_group": "P4_2/mnm", "property": "optical response and colour of a metal", "method": {"name": "r²SCAN", "program": "dft", "known_error": "In our tests on 21 metals, its reflectance near 633 nm missed the measured one by 4 percentage points in the median, but by 19 to 28 in copper, TiN and AuAl₂, and in an earlier test by 38 in VN."}, "notes": ["The spectrum is that of independent particles, without local fields or spin–orbit coupling. The free electrons' damping isn't calculated, but taken as 0.1 eV. The transitions between bands are smeared by 0.1 eV, and their lifetimes, which would smooth peaks and dips, are left out.", "A reflectance is a flat surface's at normal incidence, and the colour is that of its mirror reflection in daylight. They and ε are means over polarisations. The film is free-standing and has that mean ε, and the sunlight is AM1.5G. The sphere is far smaller than the wavelength, and a value for a range is a mean over photon energy.", "r²SCAN misplaces the f levels of La, so the transitions from or to them are unreliable.", "The lowest plasmon is taken as the first energy at which ε₁ rises through zero with an ε₂ under 2, or under 5 if that zero is sharp. The strongest peak of energy loss can lie far higher. Over 8 eV ε₁ often grazes zero, so the plasmon can be many eV wide, and another zero could have counted. Its energy hasn't been tested against measurement."], "structure": {"cell": {"a": 8.071, "c": 4.36}, "sites": [["La", "2a", 0, 0, 0], ["Pd", "8i", 0.1471, 0.598, 0], ["Te", "4f", 0.2831, 0.2831, 0]], "relaxed_in": "r²SCAN", "starting_structure": "a calculated one from the Alexandria database"}, "values": {"unscreened_plasma_energy_of_free_electrons_eV": 2.51, "least_unscreened_plasma_energy_over_polarisations_eV": 1.68, "polarisation_of_plasmon_and_onset": "along c", "lowest_plasmon_eV": 12.6, "interband_onset_eV": null, "reflectance_percent": {"450 nm": 42, "550 nm": 46, "633 nm": 50, "650 nm": 50}, "permittivity_at_633_nm": {"ε1": 1.8, "ε2": 17}, "interband_ε2": {"0.5 eV": 17, "0.75 eV": 15, "1 eV": 23, "1.25 eV": 27, "1.5 eV": 22, "2 eV": 17, "3 eV": 12, "5 eV": 6.1}, "colour_CIELAB": {"L*": 74, "a*": 1, "b*": 5, "C*": 5}, "sunlight_absorbed_by_an_opaque_piece_percent": 50, "daylight_through_a_10_nm_film_percent": 30, "width_of_hyperbolic_range_eV": 0.03, "absorption_of_a_small_sphere_in_water_um2_per_um3": {"400 to 700 nm": 17, "700 to 1350 nm": 5.1}, "mean_interband_ε2_from_800_to_2500_nm": 21}, "ground_state": {"method": "r²SCAN", "program": "dft", "energy_above_hull_meV_per_atom": 0, "magnetic_order": "none"}, "notes_on_the_results": {"notes": ["The free electrons' plasma energy is 2.51 eV (1.7 across c and 3.6 along c). The plasmon is given for light polarised along c, where the crystal conducts best. That polarisation's ε₁ first rises through zero at 0.84 eV, but with an ε₂ of 18 that is too damped to count as a plasmon. The lowest zero that is sharp, or has little loss, is the plasmon at 12.60 eV.", "Up to 8 eV, the mean ε₂ of the transitions between bands has a local peak of 29 at 1.2 eV. For light polarised along c, the ε₂ of the transitions between bands is already over 1 at 0.3 eV, the lowest energy that is looked at, so no onset is given. A clear window, in which it stays under 1 just above the plasmon, is looked for only where the plasmon lies under 5 eV.", "At 633 nm, depending on the polarisation, it reflects 51% across c and 48% along c, a contrast of 3 points.", "The absorption of a small sphere of it in water has no strong, clear peak between 0.5 and 5 eV, but rises to 56 μm² per μm³ by 5 eV. The sphere's plasmon needs ε₁ near −3.5 and a small ε₂.", "From 6.53 eV to 7.39 eV, ε₁ is negative for one polarisation and positive for another, and that is the widest of several such stretches. But to count as hyperbolic it has to be larger in size than ε₂ in both, and no such range is 0.05 eV wide. Within that stretch it comes nearest at 6.88 eV, where ε is 1.6 + 5.9i across c and −1.1 + 6.2i along c."]}, "run_times": {"this_property": ["r²SCAN single point with independent-particle optics (14 atoms, 216 k-points, 262 bands, k·p interpolation between the k-points): 3.8 min on 4 vCPUs (AMD EPYC)."]}}